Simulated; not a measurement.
{"series": "infrared bands: on α-cristobalite SiO₂(101) with 4.9 single silanols per nm²: Si(nPr)Cl₃ binds at O–H and loses L as HL", "what_changes": "which ligand L reacts", "about": "These values are gathered from the members' own records, and the series may have further members that aren't given here. A pair of members is compared in the methods that have both. The methods disagree on it if two put it in opposite orders, each by more than any stated margin, and it's otherwise too close to tell if one is within that margin. Signs are counted likewise. A percentage is null where the mean size is within the margin. Agreement between methods doesn't show that they're right.", "quantities": [{"quantity": "the harmonic wavenumber of the highest heavy-atom stretch of O on A and M, after the step, in cm⁻¹", "methods_and_checks": ["Plane-wave PAW DFT on slabs in VASP 6.6.1, with each method's force constants at its own minimum, for the atoms around the named group alone. In the quantity's name, M stands for an added group's central atom, A for one of the face's own atoms other than C, N, O or a chalcogen, and Hal for a halogen. A mean is over r²SCAN+rVV10's modes of that motion, by our code's assignment, whatever their phase or intensity, so neither it nor a highest mode need be where a member's band peaks. The other methods' modes are matched to those. Anharmonicity, which these values lack, lowers a stretch of H by about 4%, or more if it's hydrogen-bonded. Against 27 measured bands of groups on oxides and nitrides, mostly as powders or films, r²SCAN+rVV10's wavenumbers (with anharmonicity for stretches of H, and otherwise harmonic) are a median 1.5% off, or 27 cm⁻¹, with 11 too high. 25 are within 6%, and the worst is 9% off. Of 24 differences of 20 cm⁻¹ or more between like bands, 19 have the right sign, and their median error is 60%. 2 more measured bands couldn't be matched with a calculated one. 1 hadn't finished, and couldn't turn the verdict. That missed our marks, which were a median of 2.5%, nine in ten within 6%, four signs in five, and differences to 50%."], "members": [{"member": "Cl", "note": "Here it's the highest heavy-atom stretch of O on two Si.", "r²SCAN+rVV10": 1107.0, "rev-vdW-DF2": 1065.0, "PBEsol": 1087.0}, {"member": "nPr", "note": "Here it's the highest heavy-atom stretch of O on two Si.", "r²SCAN+rVV10": 1126.0, "rev-vdW-DF2": 1081.0, "PBEsol": 1113.0}], "agreement": {"margin": 10.0, "all methods": {"on_each_member's_sign": {"agree": 2, "disagree": 0}, "on_each_pair's_order": {"agree": 1, "disagree": 0}}, "rev-vdW-DF2 against r²SCAN+rVV10": {"on_each_member's_sign": {"agree": 2, "disagree": 0}, "on_each_pair's_order": {"agree": 1, "disagree": 0}, "mean_difference": -43.5, "mean_absolute_difference_as_percent_of_the_mean_size": 3.9, "mean_absolute_difference_in_changes_between_members_as_percent_of_their_mean_size": 15.8}, "PBEsol against r²SCAN+rVV10": {"on_each_member's_sign": {"agree": 2, "disagree": 0}, "on_each_pair's_order": {"agree": 1, "disagree": 0}, "mean_difference": -16.5, "mean_absolute_difference_as_percent_of_the_mean_size": 1.5, "mean_absolute_difference_in_changes_between_members_as_percent_of_their_mean_size": 36.8}}}, {"quantity": "the harmonic wavenumber of the highest heavy-atom stretch of OH on A, after the step, in cm⁻¹", "methods_and_checks": ["Plane-wave PAW DFT on slabs in VASP 6.6.1, with each method's force constants at its own minimum, for the atoms around the named group alone. In the quantity's name, M stands for an added group's central atom, A for one of the face's own atoms other than C, N, O or a chalcogen, and Hal for a halogen. A mean is over r²SCAN+rVV10's modes of that motion, by our code's assignment, whatever their phase or intensity, so neither it nor a highest mode need be where a member's band peaks. The other methods' modes are matched to those. Anharmonicity, which these values lack, lowers a stretch of H by about 4%, or more if it's hydrogen-bonded. Against 27 measured bands of groups on oxides and nitrides, mostly as powders or films, r²SCAN+rVV10's wavenumbers (with anharmonicity for stretches of H, and otherwise harmonic) are a median 1.5% off, or 27 cm⁻¹, with 11 too high. 25 are within 6%, and the worst is 9% off. Of 24 differences of 20 cm⁻¹ or more between like bands, 19 have the right sign, and their median error is 60%. 2 more measured bands couldn't be matched with a calculated one. 1 hadn't finished, and couldn't turn the verdict. That missed our marks, which were a median of 2.5%, nine in ten within 6%, four signs in five, and differences to 50%."], "members": [{"member": "Cl", "note": "Here it's the highest heavy-atom stretch of OH on Si.", "r²SCAN+rVV10": 987.0, "rev-vdW-DF2": 959.0, "PBEsol": 972.0}, {"member": "nPr", "note": "Here it's the highest heavy-atom stretch of OH on Si.", "r²SCAN+rVV10": 979.0, "rev-vdW-DF2": 954.0, "PBEsol": 964.0}], "agreement": {"margin": 10.0, "all methods": {"on_each_member's_sign": {"agree": 2, "disagree": 0}, "on_each_pair's_order": {"agree": 0, "disagree": 0, "too_close_to_tell": 1}}, "rev-vdW-DF2 against r²SCAN+rVV10": {"on_each_member's_sign": {"agree": 2, "disagree": 0}, "on_each_pair's_order": {"agree": 0, "disagree": 0, "too_close_to_tell": 1}, "mean_difference": -26.5, "mean_absolute_difference_as_percent_of_the_mean_size": 2.7, "mean_absolute_difference_in_changes_between_members_as_percent_of_their_mean_size": null}, "PBEsol against r²SCAN+rVV10": {"on_each_member's_sign": {"agree": 2, "disagree": 0}, "on_each_pair's_order": {"agree": 0, "disagree": 0, "too_close_to_tell": 1}, "mean_difference": -15.0, "mean_absolute_difference_as_percent_of_the_mean_size": 1.5, "mean_absolute_difference_in_changes_between_members_as_percent_of_their_mean_size": null}}}, {"quantity": "the harmonic wavenumber of the highest heavy-atom stretch of Hal on M, after the step, in cm⁻¹", "methods_and_checks": ["Plane-wave PAW DFT on slabs in VASP 6.6.1, with each method's force constants at its own minimum, for the atoms around the named group alone. In the quantity's name, M stands for an added group's central atom, A for one of the face's own atoms other than C, N, O or a chalcogen, and Hal for a halogen. A mean is over r²SCAN+rVV10's modes of that motion, by our code's assignment, whatever their phase or intensity, so neither it nor a highest mode need be where a member's band peaks. The other methods' modes are matched to those. Anharmonicity, which these values lack, lowers a stretch of H by about 4%, or more if it's hydrogen-bonded. Against 27 measured bands of groups on oxides and nitrides, mostly as powders or films, r²SCAN+rVV10's wavenumbers (with anharmonicity for stretches of H, and otherwise harmonic) are a median 1.5% off, or 27 cm⁻¹, with 11 too high. 25 are within 6%, and the worst is 9% off. Of 24 differences of 20 cm⁻¹ or more between like bands, 19 have the right sign, and their median error is 60%. 2 more measured bands couldn't be matched with a calculated one. 1 hadn't finished, and couldn't turn the verdict. That missed our marks, which were a median of 2.5%, nine in ten within 6%, four signs in five, and differences to 50%."], "members": [{"member": "Cl", "note": "Here it's the highest heavy-atom stretch of Cl on Si.", "r²SCAN+rVV10": 579.0, "rev-vdW-DF2": 557.0, "PBEsol": 561.0}, {"member": "nPr", "note": "Here it's the highest heavy-atom stretch of Cl on Si.", "r²SCAN+rVV10": 616.0, "rev-vdW-DF2": 597.0, "PBEsol": 612.0}], "agreement": {"margin": 10.0, "all methods": {"on_each_member's_sign": {"agree": 2, "disagree": 0}, "on_each_pair's_order": {"agree": 1, "disagree": 0}}, "rev-vdW-DF2 against r²SCAN+rVV10": {"on_each_member's_sign": {"agree": 2, "disagree": 0}, "on_each_pair's_order": {"agree": 1, "disagree": 0}, "mean_difference": -20.5, "mean_absolute_difference_as_percent_of_the_mean_size": 3.4, "mean_absolute_difference_in_changes_between_members_as_percent_of_their_mean_size": 8.1}, "PBEsol against r²SCAN+rVV10": {"on_each_member's_sign": {"agree": 2, "disagree": 0}, "on_each_pair's_order": {"agree": 1, "disagree": 0}, "mean_difference": -11.0, "mean_absolute_difference_as_percent_of_the_mean_size": 1.8, "mean_absolute_difference_in_changes_between_members_as_percent_of_their_mean_size": 37.8}}}]}